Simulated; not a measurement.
{"property": "binding energies and charge levels of a defect pair", "host": "wurtzite ZnO", "formula": "ZnO", "space_group": "P6_3mc", "defect": "Cu on a site of Zn next to F on a site of O", "symbol": "Cu_Zn–F_O", "method": "The defects' values and the gaps are calculated by DFT, and not measured. The main ones are the hybrid HSE06's, with PBE0's and r²SCAN's beside them where those were obtained. The program is the DFT code, a plane-wave PAW code, at 420 eV, with one mean-value k-point in each supercell. In every functional the cell is held at r²SCAN's lattice, and the host's sites and the distances between them are r²SCAN's. At each charge r²SCAN relaxed many starts in the small cell (sites, bonds made or broken, spins and random moves), and the best of those in the main cell. HSE06 then relaxed the best few at the charges that might be stable, with further starts where a carrier might settle on one atom. PBE0, whose gap is wider, relaxed HSE06's lowest states again. Charged cells have Kumagai and Oba's correction (Phys. Rev. B 89, 195205), by our own code, with the static permittivity. Band edges are the perfect crystal's in the same functional, a hybrid's from a coarse mesh plus r²SCAN's change to a fine one, and they aren't shifted to the measured gap. As a check of the size, r²SCAN's lowest structures were relaxed again in the large cell. There is no spin–orbit coupling, dispersion term or vibrational energy. Each run's spin is collinear and fixed. Open shells with no net spin were tried only on dangling bonds in a covalent crystal, or where some moments had turned over by themselves. Holes on separate anions were mostly tried only with parallel spins, so their net spin is undecided.", "known_error": "Against 60 measured levels of pairs, most of them in Si and none a deep one in an oxide, this method's HSE06 missed by 0.09 eV on average and by at most 0.42, so close levels or spins may be in the wrong order, and 14 of the 60 came out metastable or at or beyond a band's edge. Against 18 measured binding energies HSE06 missed by 0.21 eV on average and by at most 0.74, nearly always binding too strongly. Other functionals' values weren't checked against measurements. Levels in wide-gap oxides and nitrides are probably less sure, since they move with the share of exact exchange. The large cell moved about 95% of r²SCAN's levels and bindings by 0.09 eV or less, though it tends to move a layered host's further. Searching 61 defects again, with three times the random moves, found a lower state in HSE06 for 5 of them, by 0.2 to 0.5 eV, and at 7 of 183 stable charges.", "definitions": "The two parts are nearest neighbours of their kinds of site, and an interstitial lies beside its partner or on an atom beside it. A binding energy is the separate parts' energy less the pair's, so it's positive where they attract. At a fixed charge the parts share it in the cheapest way that their counted states allow, which may leave a hole (h⁺) or an electron (e⁻) to the crystal. At a given Fermi level each has its own stable charge, and electrons come and go at that level. A neutral defect is the lowest of its neutral state and its charged ones with their carriers given to the crystal, at the band's edge or self-trapped. Each charge has the lowest sites, shape and spin that were found for it, so a level may join states on unlike sites. Levels are thermodynamic. Stable charges, structures and unlabelled values are HSE06's. A level at or just beyond an edge is of a localised state, and may lie inside the real gap, above all where HSE06's is too narrow. Another functional's values are for the same charges, from its own valence band, and may lie outside its own gap. They're left out where no such state was obtained in it, or its lowest isn't counted. A state isn't counted if a carrier has over 30% of its weight spread on the far half of the atoms, so shallow, hydrogen-like levels are missing, and such a donor or acceptor shows as charged across the gap. Nor is one in which the host breaks down at an extreme charge, by joining its anions with more holes than the parts bring or by further atoms leaving their sites, though most that have a milder charge's shape do count, as do most pairs with v_O at +2. Such states weren't searched in full. A state's energy is its cell's less the perfect cell's, with its electrons exchanged at the valence band's top and no reservoir for its atoms. Its nearest atoms are in Å from its middle. An atom's moment is the spin in its share of the cell, which can be a neighbour's dangling bond's. A small v is a vacancy.", "notes_with_values_in_HSE06_unless_they_name_another_method": [], "band_gap_eV": {"HSE06": 2.53, "PBE0": 3.21, "r2SCAN": 1.24}, "binding_energies": {"at_fixed_charge": [{"reaction": "Cu_Zn(0) + F_O(+1) → Cu_Zn–F_O(+1)", "binding_eV": {"HSE06": 0.34, "PBE0": 0.34, "r2SCAN": 0.39, "r2SCAN_in_the_large_cell": 0.39}}, {"reaction": "Cu_Zn(0) + F_O(+1) + e⁻ → Cu_Zn–F_O(0)", "binding_eV": {"HSE06": 0.76}}], "by_fermi_level_in_HSE06": [{"fermi_level": "the valence band's top", "reaction": "Cu_Zn(+1) + F_O(+1) + e⁻ → Cu_Zn–F_O(+1)", "binding_eV": {"HSE06": 0.14}}, {"fermi_level": "mid-gap", "reaction": "Cu_Zn(0) + F_O(+1) → Cu_Zn–F_O(+1)", "binding_eV": {"HSE06": 0.34}}, {"fermi_level": "the conduction band's bottom", "reaction": "Cu_Zn(0) + F_O(+1) + e⁻ → Cu_Zn–F_O(0)", "binding_eV": {"HSE06": 0.76}}], "between_neutral_defects_in_HSE06": {"binding_eV": {"HSE06": 0.76}, "with_their_carriers_in_the_crystal": ["F_O(+1)"]}, "further_apart_in_r2SCAN": {"charge": 0, "about": "Some pairings beyond nearest neighbours, on the nearest pair's kinds of site, each relaxed once at its spin, with no search. A negative energy means that it's bound more strongly.", "pairings": [{"sites_apart_Å": 3.23, "energy_above_the_nearest_pair_eV": {"r2SCAN": 0.56}}, {"sites_apart_Å": 3.79, "energy_above_the_nearest_pair_eV": {"r2SCAN": 0.57}}, {"sites_apart_Å": 4.57, "energy_above_the_nearest_pair_eV": {"r2SCAN": 0.57}}]}}, "stable_charges_in_HSE06": [1, 0], "charge_transition_levels": [{"transition": "(+1/0)", "above_valence_band_eV": {"HSE06": 2.11, "PBE0": 2.48, "r2SCAN": 1.08, "r2SCAN_in_the_large_cell": 1.06}, "below_conduction_band_in_HSE06_eV": 0.43}], "parts_alone": {"Cu_Zn": {"stable_charges_in_HSE06": [1, 0], "charge_transition_levels": [{"transition": "(+1/0)", "above_valence_band_eV": {"HSE06": 0.2, "PBE0": 0.55, "r2SCAN": 0.05, "r2SCAN_in_the_large_cell": 0.06}, "below_conduction_band_in_HSE06_eV": 2.33}], "levels_at_or_just_beyond_an_edge_in_HSE06": [{"transition": "(0/-1)", "above_valence_band_eV": {"HSE06": 2.79, "PBE0": 3.16, "r2SCAN": 1.64, "r2SCAN_in_the_large_cell": 1.6}, "below_conduction_band_in_HSE06_eV": -0.26, "below_conduction_band_in_PBE0_eV": 0.05}]}, "F_O": {"stable_charges_in_HSE06": [1], "charge_transition_levels": []}}, "states": [{"method": "HSE06", "charge": 2, "stable_for_fermi_levels_eV": null, "net_spin_μB": 2, "structure": "One Cu lies on a 4-fold site of Zn, with 3 O at 1.82 Å and 1 F at 2.24 Å. One F lies on a 4-fold site of O, with 3 Zn at 2.15 to 2.19 Å and 1 Cu at 2.24 Å. Those two atoms are 2.24 Å apart. Its largest moments, in μB, are 0.94 on Cu, 0.29 on O, 0.29 on O and 0.29 on O.", "energy_eV": {"HSE06": -3545.99}, "of_which_Kumagai_Oba_correction_eV": 0.758}, {"method": "HSE06", "charge": 1, "stable_for_fermi_levels_eV": [0.0, 2.11], "net_spin_μB": 1, "structure": "One Cu lies 0.41 Å from a 4-fold site of Zn, with 3 O at 1.87 to 1.90 Å. One F lies on a 4-fold site of O, with 3 Zn at 2.10 to 2.12 Å and 1 Cu at 2.48 Å. Those two atoms are 2.48 Å apart. Its largest moments, in μB, are 0.75 on Cu and 0.10 on O.", "energy_eV": {"HSE06": -3546.556}, "of_which_Kumagai_Oba_correction_eV": 0.2, "nearest_atoms": ["Cu -1.03 0.60 0.35", "F 1.03 -0.60 -0.35", "O -0.64 2.32 -0.27", "O -2.33 -0.60 -0.27", "O -0.71 0.41 2.21", "Zn 0.94 -2.57 0.36", "Zn 2.70 0.47 0.36", "Zn 0.95 -0.55 -2.47"], "next_state_found": {"method": "HSE06", "higher_by_eV": {"HSE06": 0.04}, "net_spin_μB": 1, "structure": "One Cu lies 0.39 Å from a 4-fold site of Zn, with 3 O at 1.88 to 1.90 Å. One F lies on a 4-fold site of O, with 3 Zn at 2.10 to 2.11 Å and 1 Cu at 2.49 Å. Those two atoms are 2.49 Å apart. Its largest moments, in μB, are 0.76 on Cu and 0.10 on O."}}, {"method": "HSE06", "charge": 0, "stable_for_fermi_levels_eV": [2.11, 2.53], "net_spin_μB": 0, "structure": "One Cu lies 0.56 Å from a 4-fold site of Zn, with 3 O at 1.91 to 2.20 Å. One F lies on a 4-fold site of O, with 3 Zn at 2.06 to 2.08 Å. Those two atoms are 2.72 Å apart.", "energy_eV": {"HSE06": -3544.451}, "of_which_Kumagai_Oba_correction_eV": 0, "nearest_atoms": ["Cu -1.15 0.67 0.30", "F 1.15 -0.67 -0.30", "O -0.63 2.43 -0.24", "O -2.41 -0.67 -0.24", "Zn 2.69 0.47 0.46", "Zn 0.94 -2.57 0.46", "Zn 0.93 -0.54 -2.36", "O -0.68 0.40 2.43"], "next_state_found": {"method": "HSE06", "higher_by_eV": {"HSE06": 0.06}, "net_spin_μB": 0, "structure": "One Cu lies 0.58 Å from a 4-fold site of Zn, with 3 O at 1.89 to 2.28 Å. One F lies on a 4-fold site of O, with 3 Zn at 2.06 to 2.07 Å and 1 Cu at 2.67 Å. Those two atoms are 2.67 Å apart."}}], "search": {"charges_tried": [-2, -1, 0, 1, 2, 3], "r2SCAN_relaxations_in_the_small_cell": 279, "r2SCAN_relaxations_in_the_main_cell": 31, "HSE06_relaxations": 11}, "host_crystal": {"lattice": "relaxed in r²SCAN", "primitive_cell_Å": ["3.2351 0.0000 0.0000", "-1.6176 2.8017 0.0000", "0.0000 0.0000 5.2112"], "atoms_Å": ["Zn 0.0000 1.8678 5.2096", "Zn 1.6176 0.9339 2.6040", "O 0.0000 1.8678 1.9767", "O 1.6176 0.9339 4.5823"], "static_permittivity_in_r2SCAN_xx_yy_zz": [8.8, 8.8, 9.7], "supercells": {"small": {"atoms": 72, "nearest_image_Å": 10}, "main": {"atoms": 140, "nearest_image_Å": 12.4, "matrix": [[2, 4, -1], [1, -3, -1], [-4, -3, -1]], "k_point": [0.23, -0.23, 0.25]}, "large": {"atoms": 280, "nearest_image_Å": 16}}}, "run_times": ["search of many r²SCAN relaxations, four at a time, in the small cell, 9 runs (72 atoms): 336 to 1,456 s each on 16 vCPUs (AMD EPYC).", "r²SCAN relaxation, in the main cell, 37 runs: 40 to 339 s each on 8 vCPUs (AMD EPYC).", "HSE06 band edges, in the primitive cell (4 atoms): 8 s on 32 vCPUs (AMD EPYC).", "r²SCAN band edges, in the primitive cell, 2 runs (4 atoms): 5 to 10 s each on 32 vCPUs (AMD EPYC).", "HSE06 relaxation, in the main cell, 12 runs: 5 to 22 s each on one H100.", "r²SCAN relaxation, in the large cell: 57 s on 32 vCPUs (AMD EPYC).", "r²SCAN relaxation, in the large cell, 2 runs: 6 to 10 s each on one H100.", "PBE0 relaxation, in the main cell, 3 runs: 5 to 10 s each on one H100.", "PBE0 band edges, in the primitive cell (4 atoms): 7 s on 32 vCPUs (AMD EPYC)."]}